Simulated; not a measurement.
{"formula": "C23H14O", "space_group": "P-1", "property": "relaxed structure and formation energy", "method": {"name": "r²SCAN+rVV10", "program": "dft", "known_error": "On molecular and organic crystals with hydrogen in our tests, none with a Hubbard U, it put 14 formation energies 0.1 eV per atom below their measured enthalpies, and made volumes 5% too small, on average. Its competing phases and elements may have used any of our builds. Put on one zero, their energies agreed within 0.13 meV per atom in nine of ten, but about one magnetic run in fifty ended in another state."}, "notes": ["The hull is built from a list of measured and predicted phases of these elements, in the same method. Most of those were relaxed by a learned potential and then loosely by DFT, which in a few left the potential's cell as it was.", "The formation energy leaves out zero-point energy, which matters with so much hydrogen.", "The cohesive energy is relative to free atoms, and not to free molecules.", "An organic compound can lie far above the hull and still keep, since its bonds change only over high barriers.", "The groups are judged by their atoms' distances, and leave out bonds to metals.", "A label such as C1 counts that element's sites, in the structure's order.", "The formation energy is relative to graphite, H₂ molecules and O₂ molecules.", "Our list of phases has no other structure of this formula, so none was compared."], "caution": "Some of these results are doubtful; see the notes after them.", "values": {"formation_energy_eV_per_atom": -0.022, "energy_above_hull_meV_per_atom": 164, "cohesive_energy_eV_per_atom": 5.62, "band_gap_eV": 1.95, "gap_is_direct": false, "least_direct_gap_eV": 1.98, "density_g_per_cm3": 1.45, "volume_Å3_per_atom": 9.26, "magnetic_order": "none", "covalent_groups_of_non_metals_per_formula_unit": {"C23H14O": 1}, "dimensions_of_bonding": 0, "is_polar": false, "nearest_neighbours_Å": {"C–H": 1.08, "C–O": 1.23, "C–C": 1.36}, "neighbours": {"C1, C2, C3, C4, C5, C6, C7, C10, C11, C18, C19, C21, C22 and C23": "1 H at 1.08 to 1.09 Å and 2 C at 1.36 to 1.43 Å (C–C–C 120 to 122°)", "C8, C9, C12, C13, C14, C16, C17 and C20": "3 C at 1.40 to 1.49 Å", "C15": "1 O at 1.23 Å and 2 C at 1.49 Å", "H1, H2, H3, H4, H5, H6, H7, H8, H9, H10, H11, H12, H13 and H14": "1 C at 1.08 to 1.09 Å", "O": "1 C at 1.23 Å"}, "lowest_mixture_of_other_formulas": [{"formula": "C", "share_of_atoms": 0.526}, {"formula": "CH4", "space_group": "I-43m", "share_of_atoms": 0.395, "formation_energy_eV_per_atom": -0.258, "structure_is_from": "the Materials Project"}, {"formula": "H2O", "space_group": "R-3", "share_of_atoms": 0.079, "formation_energy_eV_per_atom": -1.067, "structure_is_from": "the Materials Project"}], "energy_above_that_mixture_meV_per_atom": 164}, "structure": {"cell": {"a": 7.897, "b": 9.438, "c": 9.7, "alpha": 101.34, "beta": 95.61, "gamma": 92.74}, "sites": [["C", "2i", 0.0142, 0.4676, 0.1679], ["C", "2i", 0.0814, 0.8153, 0.9712], ["C", "2i", 0.0889, 0.2371, 0.0431], ["C", "2i", 0.1013, 0.2607, 0.4532], ["C", "2i", 0.1206, 0.0053, 0.3396], ["C", "2i", 0.137, 0.3789, 0.1126], ["C", "2i", 0.1428, 0.3737, 0.5676], ["C", "2i", 0.1571, 0.5833, 0.8474], ["C", "2i", 0.1613, 0.1241, 0.4559], ["C", "2i", 0.1824, 0.8737, 0.3417], ["C", "2i", 0.2036, 0.7256, 0.918], ["C", "2i", 0.2474, 0.357, 0.6874], ["C", "2i", 0.2669, 0.1036, 0.577], ["C", "2i", 0.2863, 0.8484, 0.4619], ["C", "2i", 0.2946, 0.4879, 0.8002], ["C", "2i", 0.3125, 0.2213, 0.6938], ["C", "2i", 0.3275, 0.965, 0.58], ["C", "2i", 0.3492, 0.7131, 0.4674], ["C", "2i", 0.4183, 0.1956, 0.8136], ["C", "2i", 0.4324, 0.9426, 0.7004], ["C", "2i", 0.4499, 0.6921, 0.5863], ["C", "2i", 0.4746, 0.062, 0.816], ["C", "2i", 0.4922, 0.8057, 0.7011], ["H", "2i", 0.0501, 0.5786, 0.2204], ["H", "2i", 0.0215, 0.2764, 0.3606], ["H", "2i", 0.0389, 0.0233, 0.2489], ["H", "2i", 0.119, 0.9256, 0.0258], ["H", "2i", 0.0983, 0.4799, 0.5647], ["H", "2i", 0.1538, 0.7859, 0.2505], ["H", "2i", 0.1839, 0.1679, -0.0019], ["H", "2i", 0.2689, 0.4208, 0.1222], ["H", "2i", 0.3366, 0.7635, 0.9294], ["H", "2i", 0.3199, 0.6247, 0.3764], ["H", "2i", 0.4554, 0.2853, 0.9017], ["H", "2i", 0.4266, 0.2115, 0.2075], ["H", "2i", 0.4432, 0.9561, 0.0936], ["H", "2i", 0.4977, 0.5872, 0.5901], ["O", "2i", 0.4425, 0.5194, 0.8528]], "relaxed_in": "r²SCAN+rVV10", "before_relaxation": {"source": "a measured one from the Crystallography Open Database", "space_group": "P-1", "cell": {"a": 8.002, "b": 9.652, "c": 10.084, "alpha": 102.81, "beta": 96.58, "gamma": 91.47}, "sites": [["C", "2i", 0.0092, 0.4691, 0.1689], ["C", "2i", 0.0778, 0.8074, 0.9675], ["C", "2i", 0.0863, 0.2433, 0.0471], ["C", "2i", 0.1069, 0.2621, 0.456], ["C", "2i", 0.1242, 0.0082, 0.3442], ["C", "2i", 0.1309, 0.3818, 0.1151], ["C", "2i", 0.1481, 0.3739, 0.5675], ["C", "2i", 0.1573, 0.5806, 0.8464], ["C", "2i", 0.1639, 0.1275, 0.4584], ["C", "2i", 0.183, 0.8802, 0.3469], ["C", "2i", 0.1998, 0.7204, 0.9156], ["C", "2i", 0.2482, 0.3579, 0.6847], ["C", "2i", 0.2656, 0.1074, 0.577], ["C", "2i", 0.2851, 0.8549, 0.4642], ["C", "2i", 0.2947, 0.4875, 0.7972], ["C", "2i", 0.3097, 0.2237, 0.6914], ["C", "2i", 0.3249, 0.9699, 0.5798], ["C", "2i", 0.3477, 0.7222, 0.4694], ["C", "2i", 0.412, 0.1978, 0.8093], ["C", "2i", 0.4261, 0.9481, 0.6976], ["C", "2i", 0.4453, 0.7019, 0.5843], ["C", "2i", 0.4654, 0.0669, 0.8115], ["C", "2i", 0.4848, 0.813, 0.6973], ["H", "2i", 0.0396, 0.5623, 0.2158], ["H", "2i", 0.0406, 0.2766, 0.3788], ["H", "2i", 0.0562, 0.0202, 0.2668], ["H", "2i", 0.1071, 0.9012, 0.0129], ["H", "2i", 0.1078, 0.4628, 0.5643], ["H", "2i", 0.1567, 0.8057, 0.2705], ["H", "2i", 0.1678, 0.1841, 0.0111], ["H", "2i", 0.2423, 0.4164, 0.1248], ["H", "2i", 0.3111, 0.7554, 0.927], ["H", "2i", 0.323, 0.6464, 0.3939], ["H", "2i", 0.4417, 0.2724, 0.8852], ["H", "2i", 0.4487, 0.2023, 0.2259], ["H", "2i", 0.4698, 0.9467, 0.1102], ["H", "2i", 0.485, 0.6125, 0.5859], ["O", "2i", 0.4402, 0.5189, 0.8465]]}}, "measured": ["Measured at an unlisted temperature: a = 8.002 Å, b = 9.652 Å, c = 10.084 Å, α = 102.81°, β = 96.58° and γ = 91.47° (Rajagopal et al., CrystEngComm, 2016; COD 7224995). The relaxed volume is 6.6% smaller. In the measured cell, the relaxed fractional coordinates put every atom but H within 0.11 Å of its measured place, and every H within 0.29 Å. A measured place of H is often rough, above all where it was found with X-rays, which hardly see H and put it too near the atom that it is bonded to."], "notes_on_the_results": {"notes": ["DFT reaches this structure both by itself and after a learned potential has taken the relaxation's first steps. No distortion of lower symmetry was looked for, except any that an order of spins or orbitals brings, so the crystal may be unstable against one.", "Its volume ends 7% smaller than in the measured structure from which it began. The calculation leaves out thermal and zero-point expansion.", "The strongest bonds, judged by their lengths, form separate C₂₃H₁₄O groups, and the shortest contact between those is H–H at 2.00 Å. Between atoms other than H it is O–O at 3.01 Å.", "No moments survive from a start with parallel spins.", "The band gap is indirect, from the zone-boundary point k = (0.5, −0.5, 0) to a point near k = (−0.23, 0.34, 0.13). At their nearest, the two edges' k-points lie 0.25 Å⁻¹ apart. The least direct gap lies at a point near k = (−0.42, 0.25, 0.25). Here k is in the reciprocal axes of the conventional cell.", "In our tests on crystals of molecules, so narrow a gap in r²SCAN+rVV10 was typically 25 to 40% narrower than HSE06's, which may itself be too narrow."]}, "run_times": {"relaxation_and_ground_state": ["The learned potential PET-MAD, first guess at the structure, which DFT may not use (76 atoms): 60 s on 4 vCPUs (AMD EPYC).", "r²SCAN+rVV10 single point, 2 runs (76 atoms, 18 k-points, spin-polarised): 19 to 27 s each on 16 vCPUs.", "r²SCAN+rVV10 relaxation, 5 runs (76 atoms): from 27 s (18 k-points, 2 steps) to 60 s (60 k-points, 2 steps) on 16 vCPUs, summing to 3.5 min.", "r²SCAN+rVV10 single point with band energies, 2 runs (76 atoms, 18 k-points): 34 s (bands at 96 k-points) and 44 s (bands at 54 k-points) on 16 vCPUs.", "Together these used 93 vCPU-minutes."]}}